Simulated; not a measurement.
{"property": "binding of a point defect to a dislocation", "host": "Si", "host_structure": "diamond-cubic", "dislocation": "Frank partial of vacancy type", "burgers_vector": "1/3⟨111⟩, 3.14 Å long", "line": "⟨110⟩", "fault_plane": "{111}", "form": "5/7 ring, with every atom fourfold (rings as seen along the line), which in r²SCAN lies 0.07 eV/Å above the lowest form found", "defect": "Sn in place of Si", "series": ["Substitutes for Si, and its vacancy, at the Frank partial of vacancy type in Si, by defect", "Sn in place of Si at the dislocations of Si, by dislocation", "Substitutional Sn at the Frank partial of vacancy type in diamond-cubic elements, by host"], "definition": "The defect's energy in the perfect crystal less that at its best place found at the core, each over the same cell without it, so that a positive value means attraction. The defect is defined by the atoms added and removed, and may take any shape. The main value has the Fermi level at the middle of each method's own gap, and on each side the charge that HSE06 makes stable there, among those found. The cores' own bands keep their filling.", "cell": "A periodic cell of 616 atoms, 15.4 Å long along the line, has two straight dislocations of opposite sign, joined by a ribbon of intrinsic stacking fault. Each lies 16 Å from the nearest other, and the cell was strained to cancel its mean stress, except along the line. One dislocation takes the defect.", "method": "Plane-wave PAW DFT in our DFT code, at 0 K, with no vibrations or spin–orbit coupling. Every run has a cutoff of 330 eV (the middle of its fade, and below the program's default for many elements) and Gaussian smearing of 0.01 eV. r²SCAN relaxed the structures, at its own lattice. The values in HSE06 and a dielectric-dependent r²SCAN hybrid (8.5% exact exchange, which is 1/ε∞ in r²SCAN) are single points on those. Each supercell's energy follows our DFT code's search for lower electronic states, magnetic ones included. The reference is a perfect supercell of 576 atoms with the same length along the line. Forces are under 0.02 eV/Å, at the k-point (¼, ¼, ¼). Charged cells have Kumagai and Oba's correction, with r²SCAN's static permittivity (a mean of 11.7), and the two cells are aligned by the potential at the atoms farthest from the cores. A charge counts only where our own test finds its carriers bound to the defect, and not spread through the cell or along a core. A carrier that only a hybrid's own relaxation would trap is missed.", "search": "At the core the learned potential PET-MAD made 65 relaxations, from unlike sites and from random leaps. At each charge of the main search another learned potential relaxed 45 starts. DFT relaxed 12 structures: the lowest of those and some sites picked for their strain or bonding, and at other charges its own lowest and some with a bond opened. The perfect crystal was searched likewise, with 3 in DFT.", "known_errors": "This kind of calculation missed its small check against measurements. In Si, r²SCAN binds neutral O 44% and neutral B 90% more strongly than measured, and neutral Au 53% more weakly, though measurements average over sites. A weaker check of sites, mostly against images of nitride alloys, passed with 9 of 10: in eight cases in GaN, AlN and diamond (four from one experiment) r²SCAN puts the solute on the observed side of the core, as its size alone would, and in GaN it picks the dislocation that gathers more Al, but not the one that gathers more Mg. Binding energies in other hosts, and the charge levels, are unchecked. In 15 repeats, a cell with 1.8 times the atoms changed r²SCAN's binding by 0.025 eV (3%) on average, and by up to 0.08 eV (20%) for a charged dopant in GaAs. In 5, a longer line changed it by 0.016 eV (1%) on average. In 29 random cases, two searches from different seeds, one twice as wide and neither with exchanges of atoms, gave main values within 0.05 eV in 25. For a vacancy and an interstitial in SiC they differed by 0.6 and 0.7 eV (19 and 66%). In 6 cases the energy at some charge differed by over 0.1 eV, so the other charges and the levels are less sure. On 67 bindings in 14 semiconductors, r²SCAN in VASP differed by 0.024 eV (2%) on average, and at most by 0.18 eV (43%), for Cu in InP. That leaves out five in which VASP ended in another spin state, and those in which it gave no value. In 58 tests of r²SCAN, PBEsol and RPBE on small cells, these settings gave forces within 0.5% of those at 600 eV with the default cores.", "charge": {"at_the_core": 0, "in_the_perfect_crystal": 0}, "binding_energy_eV": {"r²SCAN": 0.69, "HSE06": 0.7, "dielectric-dependent r²SCAN hybrid": 0.7}, "agreement": "All find attraction. They span 0.01 eV, or 1% of their mean size.", "by_charge": {"+2": {"r²SCAN at the core": "leaves holes in a band", "r²SCAN in the perfect crystal": "leaves holes in a band"}, "0": {"r²SCAN at the core": "4 Si at 2.57–2.70 Å, 0.0 μB", "r²SCAN in the perfect crystal": "4 Si at 2.53 Å, 0.0 μB", "binding_eV": {"r²SCAN": 0.69, "HSE06": 0.7}}, "−2": {"r²SCAN at the core": "leaves electrons in a band", "r²SCAN in the perfect crystal": "leaves electrons in a band"}}, "charge_levels": {"about": "Transitions between the charges that count, in eV above the perfect crystal's valence edge, so with no shallow, hydrogen-like ones. HSE06 has only the charges that r²SCAN makes stable in or near its gap, at the core or in the crystal. The core's are given only within the window in which the clean core stays neutral, as judged by the clean array's bands and by opening a bond to trap two carriers.", "r²SCAN": {"crystal's_gap": 0.77, "in_the_perfect_crystal": "none found", "window": [0.15, 0.54], "at_the_core": "none found", "binding_eV_with_the_Fermi_level_at_the_window's_ends": [0.69, 0.69]}, "HSE06": {"crystal's_gap": 1.15, "in_the_perfect_crystal": "none found", "window": [0.17, 0.92], "at_the_core": "none found", "binding_eV_with_the_Fermi_level_at_the_window's_ends": [0.7, 0.7]}}, "by_place": {"about": "r²SCAN's binding at each unlike place that it relaxed, with the charge 0 there and in the perfect crystal.", "columns": ["x from the core's middle (Å)", "y", "the clean site's volume (% over the crystal's)", "nearest atoms", "binding (eV)"], "rows": [[2.6, 2.6, 9.8, "4 Si at 2.57–2.70 Å", 0.69], [2.8, 0.2, 4.9, "4 Si at 2.57–2.70 Å", 0.58], [1.8, -1.0, 5.8, "4 Si at 2.57–2.64 Å", 0.49], [-0.2, -0.1, -3.4, "4 Si at 2.52–2.59 Å", 0.07], [-7.3, 10.8, 0.2, "4 Si at 2.52–2.55 Å", 0.02, "between the dislocations"], [-3.2, 0.9, -10.0, "4 Si at 2.46–2.50 Å", -0.69]]}, "structures_in_r²SCAN": {"about": "Of the main states. Atoms are given in Å from the guest, with z along the line, and at the core y normal to {111}. The crystal's nearest neighbours are 2.36 Å apart. A Löwdin charge depends on its basis, and suits only a comparison of the two places.", "clean_core": {"period_ang": 3.85, "in_7.70_ang_of_line": {"rings_of_3_4_5_or_7_atoms": {"5": 4, "7": 6}, "atoms_without_their_four_usual_neighbours": {}}, "shortest_and_longest_bonds_ang": {"Si–Si": [2.26, 2.56]}, "least_and_greatest_bond_angle_deg": [85, 134]}, "at_the_core": {"ang_from_the_core's_middle": 3.7, "side": "away from the extra half-plane (stretched)", "clean_site's_Voronoi_volume_percent_over_the_crystal's": 9.8, "clean_site's_neighbours": {"Si": 4}, "electron's_potential_energy_at_the_clean_site_over_the_far_atoms'_eV": -0.42, "nearest_atoms": "4 Si at 2.57–2.70 Å", "ang_off_its_site": 0.07, "host_atoms_that_moved_over_0.3_bonds": 0, "Lowdin_charge_e": 0.16, "moment_added_to_the_cell_muB": 0.0, "atoms": ["Sn 0.00 0.00 0.00", "Si -1.04 1.20 -2.02", "Si 2.44 0.85 -0.02", "Si -1.04 1.21 2.09", "Si 0.15 -2.68 -0.33", "Si -3.31 0.84 -1.68", "Si 0.02 0.07 3.87", "Si 0.02 0.07 -3.90", "Si 3.49 -0.02 1.90", "Si -3.47 -1.45 -1.35", "Si -0.89 -3.56 1.58", "Si 3.48 -0.02 -1.98", "Si -2.90 -2.70 0.64", "Si 2.36 3.25 0.02", "Si -3.32 0.85 2.22", "Si 2.41 -3.32 -0.20", "Si -0.98 3.59 -1.87", "Si -0.98 3.60 2.02"]}, "in_the_perfect_crystal": {"nearest_atoms": "4 Si at 2.53 Å", "ang_off_its_site": 0.0, "host_atoms_that_moved_over_0.3_bonds": 0, "Lowdin_charge_e": 0.17, "moment_added_to_the_cell_muB": 0.0, "relaxation_volume_from_the_cell's_pressure_ang3": 11.8, "atoms": ["Sn 0.00 0.00 0.00", "Si 1.20 -0.85 2.06", "Si 1.20 -0.85 -2.06", "Si 0.00 2.53 0.00", "Si -2.39 -0.85 0.00", "Si 0.00 0.00 3.89", "Si 0.00 0.00 -3.89", "Si -3.38 0.00 1.95", "Si -3.38 0.00 -1.95", "Si 2.25 3.18 0.00", "Si -2.25 -3.18 0.00", "Si 3.38 0.00 1.95", "Si 3.38 0.00 -1.95", "Si -1.12 3.19 1.95", "Si -1.12 3.19 -1.95", "Si 1.13 -3.18 1.95", "Si 1.13 -3.18 -1.95"]}}, "run_times": ["r²SCAN relaxation of the host alone in the dipole's cell, with a search for lower electronic states, in our DFT code (616 atoms): 462 s on 32 vCPUs (AMD EPYC).", "a search of a defect's sites and shapes, with the learned potential PET-MAD, 2 runs (576 to 616 atoms): 220 to 249 s each on 16 vCPUs (AMD EPYC).", "r²SCAN relaxation of the defect in the dipole's cell, with a search for lower electronic states, in our DFT code, 12 runs (616 atoms): 28 to 47 s each on one H100.", "relaxations with a learned potential, and not DFT, 6 runs (576 to 616 atoms): 2 to 11 s each on one shared H100.", "HSE06 single point of the defect in the dipole's cell, with a search for lower electronic states, in our DFT code (616 atoms): 52 s on one H100.", "HSE06 single point of the host alone in the dipole's cell, with a search for lower electronic states, in our DFT code (616 atoms): 51 s on one H200.", "r²SCAN relaxation of carriers that the clean core traps, in the dipole's cell, with a search for lower electronic states, in our DFT code, 2 runs (616 atoms): 401 to 707 s each on 32 vCPUs (AMD EPYC).", "dielectric-dependent r²SCAN hybrid single point of the defect in the dipole's cell, with a search for lower electronic states, in our DFT code (616 atoms): 68 s on one H100.", "dielectric-dependent r²SCAN hybrid single point of the host alone in the dipole's cell, with a search for lower electronic states, in our DFT code (616 atoms): 67 s on one H200.", "r²SCAN relaxation of the host alone in the perfect supercell, with a search for lower electronic states, in our DFT code (576 atoms): 321 s on 32 vCPUs (AMD EPYC).", "r²SCAN relaxation of the defect in the perfect supercell, with a search for lower electronic states, in our DFT code, 3 runs (576 atoms): 26 to 31 s each on one H100.", "HSE06 single point of the defect in the perfect supercell, with a search for lower electronic states, in our DFT code (576 atoms): 46 s on one H100.", "HSE06 single point of the host alone in the perfect supercell, with a search for lower electronic states, in our DFT code (576 atoms): 47 s on one H100.", "dielectric-dependent r²SCAN hybrid single point of the defect in the perfect supercell, with a search for lower electronic states, in our DFT code (576 atoms): 61 s on one H100.", "dielectric-dependent r²SCAN hybrid single point of the host alone in the perfect supercell, with a search for lower electronic states, in our DFT code (576 atoms): 56 s on one H200."]}